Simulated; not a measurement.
{"formula": "Cu2GaAlS4", "space_group": "I-42m", "property": "electronic permittivity and Born charges", "method": {"name": "HSE06 perturbation theory, with the ions held, on the structure from r²SCAN", "program": "dft", "known_error": "In our tests of HSE06 on 19 crystals without moments, the electronic permittivity was typically 2% from the measured one, and at worst 35% too low."}, "notes": ["The indices and the reflectance, at normal incidence, hold well below the gap and above the vibrations, and the polarisability is by Clausius and Mossotti's relation. A single permittivity is a mean over directions, and the single index and the reflectance follow from the mean electronic permittivity. The principal indices are listed lowest first, and the birefringence is their spread.", "Tensors have x along a and y in the plane of a and b, and a Born tensor is that of the atom at its site's listed position, with a row for each direction of the field.", "The structure's stability wasn't tested in HSE06.", "The remaining notes are on the crystal's structure and ground state.", "r²SCAN puts Cu's and Ag's filled d levels too high, so such a compound's gap is typically 0.6 to 1.1 eV too narrow, and can close."], "caution": "Some of these results are doubtful; see the notes after them.", "structure": {"cell": {"a": 5.249, "c": 10.704}, "sites": [["Cu", "4d", 0, 0.5, 0.25], ["Ga", "2a", 0, 0, 0], ["Al", "2b", 0, 0, 0.5], ["S", "8i", 0.2478, 0.2478, 0.3749]], "relaxed_in": "r²SCAN", "starting_structure": "a calculated one from the Alexandria database"}, "values": {"electronic_permittivity": 5.88, "refractive_index": 2.43, "principal_refractive_indices": [2.406, 2.406, 2.463], "birefringence": 0.057, "reflectance_below_the_gap": 0.173, "electronic_polarisability_Å3_per_formula_unit": 21.8, "electronic_permittivity_tensor": [[5.79, 0, 0], [0, 5.79, 0], [0, 0, 6.07]], "born_charges_e": [{"site": "Cu", "mean": 0.68, "tensor": [[0.66, 0.02, 0], [-0.02, 0.66, 0], [0, 0, 0.71]]}, {"site": "Ga", "mean": 2.75, "tensor": [[2.85, 0, 0], [0, 2.85, 0], [0, 0, 2.55]]}, {"site": "Al", "mean": 2.64, "tensor": [[2.82, 0, 0], [0, 2.82, 0], [0, 0, 2.29]]}, {"site": "S", "mean": -1.69, "tensor": [[-1.75, -0.6, 0.06], [-0.6, -1.75, 0.06], [-0.06, -0.06, -1.56]]}]}, "ground_state": {"method": "r²SCAN", "program": "dft", "energy_above_hull_meV_per_atom": 13, "magnetic_order": "none"}, "notes_on_the_results": {"notes": ["Where the gap without exact exchange is narrow or closed, as it is here, HSE06's electronic permittivity can be far off.", "The remaining notes are on the crystal's structure and ground state.", "Another structure of this formula, one from the Materials Project in space group I-4, lies 11 meV per atom below the crystal."]}, "run_times": {"this_property": ["HSE06 single point (8 atoms, 75 k-points): 14 s on 16 vCPUs (AMD EPYC).", "HSE06 DFPT permittivity and Born charges with their ground state (8 atoms, 75 k-points, further k-points of its own for the field's response): 1.8 min on 16 vCPUs (AMD EPYC).", "Together these used 33 vCPU-minutes."]}}